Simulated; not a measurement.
{"formula": "CdSbSe2Cl", "space_group": "C2/m", "property": "relaxed structure and formation energy", "method": {"name": "r²SCAN+rVV10", "program": "dft"}, "notes": ["A learned potential took the relaxation's first steps, and DFT finished it. No distortion of lower symmetry was looked for, except any that an order of spins or orbitals brings, so the crystal may be unstable against one.", "The values with spin–orbit coupling rest on a further run, with no atom moved. All the others leave it out.", "The hull is built from a list of measured and predicted phases of these elements, in the same method. Most of those were relaxed by a learned potential and then loosely by DFT, which in a few left the potential's cell as it was.", "A label such as Cd1 counts that element's sites, in the structure's order.", "Our list of phases has no other structure of this formula, so none was compared.", "The gap in r²SCAN+rVV10 is typically 20 to 30% too narrow, by our tests."], "values": {"formation_energy_eV_per_atom": -0.707, "energy_above_hull_meV_per_atom": 12, "cohesive_energy_eV_per_atom": 2.87, "band_gap_eV": 1.47, "gap_is_direct": true, "least_direct_gap_eV": 1.47, "density_g_per_cm3": 5.42, "volume_Å3_per_atom": 26.18, "magnetic_order": "none", "formation_energy_with_spin_orbit_eV_per_atom": -0.701, "band_gap_with_spin_orbit_eV": 1.41, "least_direct_gap_with_spin_orbit_eV": 1.41, "dimensions_of_bonding": 3, "is_polar": false, "nearest_neighbours_Å": {"Sb–Se": 2.63, "Cd–Cl": 2.67, "Cd–Se": 2.71}, "neighbours": {"Cd1": "4 Cl at 2.67 Å and 2 Se at 2.77 Å [CdCl₄Se₂ octahedron, angles 83 to 97°]", "Cd2": "6 Se (2 at 2.71 and 4 at 2.83 Å) [CdSe₆ octahedron, angles 84 to 96°]", "Sb": "5 Se (1 at 2.63, 2 at 2.74 and 2 at 3.05 Å)", "Se1": "2 Cd at 2.71 and 2.77 Å and 2 Sb at 2.74 Å", "Se2": "3 Sb (1 at 2.63 and 2 at 3.05 Å) and 2 Cd at 2.83 Å", "Cl": "2 Cd at 2.67 Å (97° apart)"}, "shortest_distances_of_other_pairs_Å": {"Cd–Sb": 4.0}, "lowest_mixture_of_other_formulas": [{"formula": "Sb2Se3", "space_group": "Pnma", "share_of_atoms": 0.5, "formation_energy_eV_per_atom": -0.289, "structure_is_from": "the Materials Project"}, {"formula": "CdCl2", "space_group": "R-3m", "share_of_atoms": 0.3, "formation_energy_eV_per_atom": -1.429, "structure_is_from": "the Materials Project"}, {"formula": "CdSe", "space_group": "P6_3mc", "share_of_atoms": 0.2, "formation_energy_eV_per_atom": -0.726, "structure_is_from": "the Materials Project"}], "energy_above_that_mixture_meV_per_atom": 12}, "structure": {"cell": {"a": 13.297, "b": 4.001, "c": 9.854, "beta": 92.56}, "sites": [["Cd", "2a", 0, 0, 0], ["Cd", "2c", 0, 0, 0.5], ["Sb", "4i", 0.2768, 0, 0.3055], ["Se", "4i", 0.0906, 0, 0.7517], ["Se", "4i", 0.3571, 0, 0.5542], ["Cl", "4i", 0.3795, 0, 0.917]], "relaxed_in": "r²SCAN+rVV10", "before_relaxation": {"source": "a calculated one, made by putting other elements into a structure from the Materials Project or the Crystallography Open Database and relaxing it with the learned potential PET-OMat", "space_group": "C2/m", "cell": {"a": 13.801, "b": 4.038, "c": 10.171, "beta": 91.47}, "sites": [["Cd", "2a", 0, 0, 0], ["Cd", "2c", 0, 0, 0.5], ["Sb", "4i", 0.2824, 0, 0.3139], ["Se", "4i", 0.0887, 0, 0.7448], ["Se", "4i", 0.3565, 0, 0.5554], ["Cl", "4i", 0.3853, 0, 0.9192]]}}, "notes_on_the_results": {"notes": ["Through its 2 Se and 4 Cl, Cd1 shares edges with 2 Cd, and corners with 2 Cd (Cd–Se–Cd 128°) and 4 Sb. Through its 6 Se, Cd2 shares edges with 2 Cd and 6 Sb, and corners with 2 Cd (Cd–Se–Cd 128°) and 4 Sb. Through its 5 Se, Sb shares edges with 3 Cd and 4 Sb, and corners with 4 Cd.", "The strongest bonds, judged by their lengths, form a three-dimensional network, which would be layers without the Sb–Se bonds of 3.05 Å or more.", "The formation energy is relative to hcp Cd, rhombohedral Sb, trigonal Se and Cl₂ molecules.", "No moments survive from a start with parallel spins.", "The band gap is direct, at the zone-boundary point k = (1, 0, 0). Here k is in the reciprocal axes of the conventional cell."], "on_the_method": {"known_error": "On compounds with a large volume per atom in our tests, it missed measured formation enthalpies by 0.06 eV per atom and volumes by 1.7% on average. Its competing phases and elements may have used any of our builds. Put on one zero, their energies agreed within 0.13 meV per atom in nine of ten, but about one magnetic run in fifty ended in another state."}}, "run_times": {"relaxation_and_ground_state": ["The learned potential PET-MAD, first guess at the structure, which DFT may not use (10 atoms): 10 s on 4 vCPUs (Intel Xeon).", "r²SCAN+rVV10 single point, 2 runs (10 atoms): 9 s (24 k-points) and 17 s (40 k-points, spin-polarised) on 4 vCPUs (Intel Xeon).", "r²SCAN+rVV10 relaxation, 2 runs (10 atoms): 14 s (162 k-points, 2 steps) and 23 s (40 k-points, 8 steps) on 4 vCPUs.", "r²SCAN+rVV10 single point with band energies, 2 runs (10 atoms, 40 k-points): 8 s (bands at 17 k-points) and 74 s (bands at 100 k-points) on 4 vCPUs (Intel Xeon).", "r²SCAN+rVV10+SOC single point with band energies (10 atoms, 24 k-points, bands at 11 k-points): 21 s on 4 vCPUs (Intel Xeon 6975P-C).", "Together these used 12 vCPU-minutes."]}}